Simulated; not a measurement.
{"formula": "PtSnSe4", "space_group": "C2/m", "property": "dielectric response", "method": {"name": "r²SCAN perturbation theory for the field, and r²SCAN+rVV10 finite displacements for the vibrations, at 0 K", "program": "dft", "known_error": "In our tests against measurements, in r²SCAN, electronic permittivities over 5, in transition metals' compounds, were typically 16% too high (12 crystals), and static ones under 20 in those compounds were 13% off (10, mostly measured at room temperature)."}, "notes": ["In our tests on crystals that have gaps under 1.5 eV and no Pb or Bi, the electronic permittivity was up to 40% off.", "The indices and the reflectance, at normal incidence, hold well below the gap and above the vibrations, and the polarisability is by Clausius and Mossotti's relation. A single permittivity is a mean over directions, and the single index and the reflectance follow from the mean electronic permittivity. The principal indices are listed lowest first, and the birefringence is their spread.", "Tensors have x along a and y in the plane of a and b, and a Born tensor is that of the atom at its site's listed position, with a row for each direction of the field. An element's sites are numbered in the structure's order.", "The listed frequencies are harmonic, at Γ and transverse, with each degenerate set given once. Stability away from Γ wasn't calculated.", "The values leave out spin–orbit coupling."], "caution": "Some of these results are doubtful; see the notes after them.", "structure": {"cell": {"a": 11.817, "b": 3.775, "c": 6.51, "beta": 100.85}, "sites": [["Pt", "2a", 0, 0, 0], ["Sn", "2d", 0, 0.5, 0.5], ["Se", "4i", 0.129, 0, 0.3553], ["Se", "4i", 0.3808, 0, 0.1054]], "relaxed_in": "r²SCAN+rVV10", "starting_structure": "a calculated one from the Open Quantum Materials Database"}, "values": {"static_permittivity": 16.5, "electronic_permittivity": 12.4, "ionic_permittivity": 4.11, "refractive_index": 3.53, "principal_refractive_indices": [3.203, 3.563, 3.785], "birefringence": 0.582, "reflectance_below_the_gap": 0.311, "electronic_polarisability_Å3_per_formula_unit": 27.0, "static_permittivity_tensor": [[11.2, 0, -1.4], [0, 20.7, 0], [-1.4, 0, 17.7]], "electronic_permittivity_tensor": [[10.4, 0, -0.7], [0, 14.3, 0], [-0.7, 0, 12.5]], "born_charges_e": [{"site": "Pt", "mean": 0.55, "tensor": [[-0.62, 0, -0.15], [0, 2.28, 0], [-0.12, 0, -0.02]]}, {"site": "Sn", "mean": 3.94, "tensor": [[1.94, 0, -1.16], [0, 4.65, 0], [-1.5, 0, 5.22]]}, {"site": "Se1", "mean": -1.43, "tensor": [[-0.69, 0, 0.31], [0, -1.43, 0], [0.32, 0, -2.17]]}, {"site": "Se2", "mean": -0.81, "tensor": [[0.03, 0, 0.34], [0, -2.04, 0], [0.49, 0, -0.43]]}], "infrared_active_frequencies_cm-1": [86, 87, 134, 167, 191, 203, 205, 221, 234], "permittivity_that_each_adds": [1.11, 0.13, 1.23, 0.6, 0.21, 0.42, 0.02, 0.39, 0.01], "other_optical_frequencies_cm-1": [129, 154, 169, 178, 188, 208], "highest_polar_longitudinal_frequency_cm-1": 235}, "ground_state": {"method": "r²SCAN+rVV10", "program": "dft", "energy_above_hull_meV_per_atom": 7, "magnetic_order": "none"}, "notes_on_the_results": {"notes": ["Light that passes straight through the layers has indices of 3.560 and 3.785, which differ by 0.225. The least direct gap is only 1.30 eV in r²SCAN+rVV10, whose gaps are usually too narrow, so the electronic permittivity and the figures that grow with it may be too large. In our tests r²SCAN's ε∞ was 7% above measurement in GaAs, but 29% in Cu₂O, whose band edge has d states.", "For a field straight across the layers the static permittivity is 10.9. Of the 4.11 that the ions add to the mean permittivity, 1.23 comes from the vibration at 134 cm⁻¹ (kinetic energy 49% Se and 42% Sn), 1.11 from that at 86 cm⁻¹ (43% Sn, 38% Se and 20% Pt) and 0.60 from that at 167 cm⁻¹ (62% Se and 38% Sn). The polar vibrations' mean frequency, weighted by what each adds and taken over inverse squares, is 121 cm⁻¹.", "The lowest optical vibration's kinetic energy is 43% Sn, 38% Se and 20% Pt, and the highest one's 49% Se, 36% Pt and 14% Sn.", "The structure's symmetry forbids piezoelectricity.", "The remaining notes are on the crystal's structure and ground state.", "The crystal's relaxation began in space group P-1 with 6 atoms in the primitive cell, and ended within 0.03 Å of the higher symmetry of space group C2/m.", "The crystal lies 7 meV per atom above another structure of this formula, one from our own calculations in space group P-1.", "At its size, the gap in r²SCAN+rVV10 is typically 20 to 40% too narrow, by our tests, and can be under half the real one."]}, "run_times": {"this_property": ["r²SCAN+rVV10 finite-difference Γ-point phonons with their ground state (6 atoms, 160 k-points): 58 s on 16 vCPUs (AMD EPYC).", "r²SCAN DFPT permittivity and Born charges with their ground state (6 atoms, 160 k-points, 360-point k-mesh for the density and further k-points of its own for the field's response): 50 s on 16 vCPUs (AMD EPYC).", "Together these used 29 vCPU-minutes."]}}